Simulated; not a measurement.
{"formula": "IrTe2", "space_group": "C2/m", "property": "Mössbauer parameters", "of": {"nucleus": "193Ir"}, "method": {"name": "r²SCAN", "program": "dft", "known_error": "These runs use's own PAW data, which differ from the ground state's."}, "notes": ["Spin–orbit coupling is left out, which can move the gradients at and beside Ir and Te. In our tests it moved some heavy elements' by next to nothing, and Bi's in Bi₂Se₃ by over half."], "structure": {"cell": {"a": 20.057, "b": 4.028, "c": 5.405, "beta": 90.35}, "sites": [["Ir", "2a", 0, 0, 0], ["Ir", "4i", 0.3406, 0, 0.5025], ["Te", "4i", 0.1209, 0, 0.2132], ["Te", "4i", 0.2193, 0, 0.7376], ["Te", "4i", 0.4558, 0, 0.2785]], "relaxed_in": "r²SCAN", "starting_structure": "a calculated one from the Materials Project"}, "values": {"sites": {"Ir1": {"isomer_shift_mm_per_s": -0.75, "quadrupole_splitting_mm_per_s": 1.18, "Vzz_1e21_V_per_m2": 7.67, "asymmetry": 0.1, "Vzz_axis": "at 53° to its shortest bond (to Te)"}, "Ir2": {"isomer_shift_mm_per_s": -0.65, "quadrupole_splitting_mm_per_s": -1.75, "Vzz_1e21_V_per_m2": -10.9, "asymmetry": 0.52, "Vzz_axis": "along b"}}, "mean_isomer_shift_mm_per_s": -0.68}, "ground_state": {"method": "r²SCAN", "program": "dft", "energy_above_hull_meV_per_atom": 0, "magnetic_order": "none"}, "notes_on_the_results": {"notes": ["The parameters are for atoms at rest. Velocities are for the γ ray of 73 keV. The splitting has the sign of eQVzz, for the ground level's tabulated quadrupole moment Q of +751 mb (Stone, IAEA, INDC(NDS)-0833, 2021). A site's number counts its element's sites in the structure's order.", "By Löwdin's projections in the DFT code, Ir1's d orbitals hold 8.14 electrons, and dxy + dx²−y² − (dxz + dyz)/2 − dz² is 0.00, with z along the axis of Vzz; Ir2's d orbitals hold 8.15 electrons, and dxy + dx²−y² − (dxz + dyz)/2 − dz² is +0.02, with z along the axis of Vzz. These counts move charge from anions to cations, so they compare only between sites with like neighbours, and to about 0.03 electron. A positive imbalance makes Vzz more positive, but uneven p orbitals, which aren't counted, often outweigh it.", "The isomer shift is against Ir metal, from the density at the nucleus by a straight line that is fitted to the measured shifts of 7 sites. So few sites make the known error itself unsure, and five of them are complex ions, which we calculated in salts of our own choice."]}, "run_times": {"this_property": ["r²SCAN single point with electric field gradients (9 atoms, 1,760 k-points): 89 s on 16 vCPUs (Intel Xeon).", "r²SCAN single point with electric field gradients on a coarser k-mesh as a check (9 atoms, 960 k-points): 97 s on 4 vCPUs (Intel Xeon).", "r²SCAN single point (9 atoms, 400 k-points): 14 s on 16 vCPUs (AMD EPYC).", "Together these used 34 vCPU-minutes."]}}